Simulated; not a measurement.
{"formula": "C7H5BrN2S", "space_group": "P-1", "property": "electric field gradients and quadrupole couplings", "method": {"name": "r²SCAN+rVV10", "program": "dft", "known_error": "In our tests on 74 crystals, 83 quadrupole couplings of various elements lay typically 10% from the measured ones, and within 25% four times in five, though small ones can be far off."}, "notes": ["The gradients are for atoms at rest. Vzz is the tensor's principal value of largest size. A coupling is the size of eQVzz/h, for the isotope's tabulated quadrupole moment Q (Stone, IAEA, INDC(NDS)-0833, 2021). A site's number counts its element's sites in the structure's order.", "Our tests had no ²H, and no ¹⁴N in a molecule. Where water or a CH₃, NH₃ or NH₄ group turns, a measured coupling is an average, and can be far smaller.", "The remaining notes are on the crystal's structure and ground state.", "In a crystal of molecules, the gap in r²SCAN+rVV10 was typically 35 to 45% narrower than by G₀W₀ in our tests."], "caution": "Some of these results are doubtful; see the notes after them.", "values": {"sites": {"C1": {"Vzz_1e21_V_per_m2": 1.91, "asymmetry": 0.85}, "C2": {"Vzz_1e21_V_per_m2": 2.8, "asymmetry": 0.74}, "C3": {"Vzz_1e21_V_per_m2": -2.47, "asymmetry": 0.68}, "C4": {"Vzz_1e21_V_per_m2": -2.23, "asymmetry": 0.22}, "C5": {"Vzz_1e21_V_per_m2": -1.8, "asymmetry": 0.23}, "C6": {"Vzz_1e21_V_per_m2": -1.82, "asymmetry": 0.28}, "C7": {"Vzz_1e21_V_per_m2": -2.28, "asymmetry": 0.3}, "H1": {"Vzz_1e21_V_per_m2": 2.96, "asymmetry": 0.1, "isotope": "2H", "quadrupole_coupling_size_MHz": 0.204, "highest_NQR_line_MHz": 0.158}, "H2": {"Vzz_1e21_V_per_m2": 2.94, "asymmetry": 0.08, "isotope": "2H", "quadrupole_coupling_size_MHz": 0.203, "highest_NQR_line_MHz": 0.157}, "H3": {"Vzz_1e21_V_per_m2": 2.66, "asymmetry": 0.08, "isotope": "2H", "quadrupole_coupling_size_MHz": 0.184, "highest_NQR_line_MHz": 0.141}, "H4": {"Vzz_1e21_V_per_m2": 2.96, "asymmetry": 0.07, "isotope": "2H", "quadrupole_coupling_size_MHz": 0.205, "highest_NQR_line_MHz": 0.157}, "H5": {"Vzz_1e21_V_per_m2": 2.8, "asymmetry": 0.11, "isotope": "2H", "quadrupole_coupling_size_MHz": 0.193, "highest_NQR_line_MHz": 0.15}, "N1": {"Vzz_1e21_V_per_m2": -5.67, "asymmetry": 0.28, "isotope": "14N", "quadrupole_coupling_size_MHz": 2.8, "highest_NQR_line_MHz": 2.3}, "N2": {"Vzz_1e21_V_per_m2": -7.66, "asymmetry": 0.06, "isotope": "14N", "quadrupole_coupling_size_MHz": 3.79, "highest_NQR_line_MHz": 2.9}, "S": {"Vzz_1e21_V_per_m2": 15.9, "asymmetry": 0.47, "isotope": "33S", "quadrupole_coupling_size_MHz": 26.7, "highest_NQR_line_MHz": 13.8}, "Br": {"Vzz_1e21_V_per_m2": 78.0, "asymmetry": 0.04, "Vzz_axis": "towards a neighbouring C", "isotope": "79Br", "quadrupole_coupling_size_MHz": 582, "highest_NQR_line_MHz": 291}}}, "structure": {"cell": {"a": 6.904, "b": 6.922, "c": 8.781, "alpha": 94.34, "beta": 106.25, "gamma": 98.63}, "sites": [["C", "2i", 0.0741, 0.0451, 0.2754], ["C", "2i", 0.1389, 0.0056, 0.7413], ["C", "2i", 0.1355, 0.2947, 0.097], ["C", "2i", 0.1941, 0.192, 0.7086], ["C", "2i", 0.1769, 0.8947, 0.3223], ["C", "2i", 0.2741, 0.4654, 0.1211], ["C", "2i", 0.3254, 0.3568, 0.3492], ["H", "2i", 0.0185, 0.2166, -0.007], ["H", "2i", 0.2946, 0.5635, 0.0348], ["H", "2i", 0.344, 0.2706, 0.7132], ["H", "2i", 0.3373, 0.8913, 0.3393], ["H", "2i", 0.3833, 0.3379, 0.4738], ["N", "2i", 0.1697, 0.226, 0.2439], ["N", "2i", 0.3911, 0.5034, 0.2787], ["S", "2i", 0.0146, 0.6949, 0.3444], ["Br", "2i", 0.3246, 0.8314, 0.7971]], "relaxed_in": "r²SCAN+rVV10", "starting_structure": "a measured one from the Crystallography Open Database"}, "ground_state": {"method": "r²SCAN+rVV10", "program": "dft", "energy_above_hull_meV_per_atom": 355, "magnetic_order": "none"}, "notes_on_the_results": {"notes": ["By Löwdin's projections, Br's p orbital along the axis of Vzz holds 1.17 electrons, and the two across it 1.94 each on average. These counts move charge from anions to cations, so they compare only between sites with like neighbours, and to about 0.03 electron. In our tests such counts followed large changes of a gradient, but not always those of about 10%.", "Where the asymmetry is near 1, Vzz's sign and axis say little.", "The remaining notes are on the crystal's structure and ground state.", "Its volume ends 6% smaller than in the measured structure from which it began. The calculation leaves out thermal and zero-point expansion."]}, "run_times": {"this_property": ["r²SCAN+rVV10 single point with electric field gradients (32 atoms, 120 k-points): 14 s on 16 vCPUs (AMD EPYC).", "r²SCAN+rVV10 single point (32 atoms, 120 k-points): 28 s on 16 vCPUs (AMD EPYC).", "Together these used 11 vCPU-minutes."]}}